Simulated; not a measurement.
{"formula": "WOI3", "space_group": "P4_2/mnm", "property": "band gap and magnetic moments under pressure", "method": {"name": "r²SCAN+U+rVV10 (U = 3 eV on W), from cells of slightly less and more volume with the shape and atoms relaxed, at 0 K", "program": "dft", "known_error": "In our tests of r²SCAN on nine mostly stiff crystals without moments, the gap's dE/d ln V was on average 1.0 eV from the measured one and its dE/dP 7 meV per GPa, though a soft crystal's error per GPa can be many times that, and those tests say nothing of a magnet's slopes."}, "notes": ["Its molecules, chains or layers are only weakly bound to one another, so the modulus, and any slope per GPa, is rough.", "The slopes leave out spin–orbit coupling, which can change them.", "The remaining notes are on the crystal's structure and ground state.", "The magnetic orders were compared without spin–orbit coupling, which is strong on W, and can change which is lowest.", "r²SCAN+U+rVV10 can choose the wrong magnetic order, or give one to a crystal that really has none.", "A U can give moments to a compound with one d electron that really has none, as it does the metal SrVO₃, and VO₂, whose ions really pair."], "caution": "Some of these results are doubtful; see the notes after them.", "values": {"gap_slope_with_pressure_meV_per_GPa": 16.6, "gap_slope_with_log_volume_eV": -0.29, "least_direct_gap_slope_with_log_volume_eV": 0.07, "log_moment_slope_with_log_volume": 0.47, "hydrostatic_bulk_modulus_GPa": 17.4}, "structure": {"cell": {"a": 12.693, "c": 3.784}, "sites": [["W", "4f", 0.116, 0.116, 0], ["O", "4g", 0.3888, 0.6112, 0], ["I", "4g", 0.1075, 0.8925, 0], ["I", "8i", 0.1089, 0.3273, 0]], "relaxed_in": "r²SCAN+U+rVV10 (U = 3 eV on W)", "starting_structure": "a calculated one from the Materials Project"}, "ground_state": {"method": "r²SCAN+U+rVV10", "program": "dft", "energy_above_hull_meV_per_atom": 17, "band_gap_eV": 0.68, "band_gap_with_spin_orbit_eV": 0.62, "magnetic_order": "antiferromagnetic"}, "notes_on_the_results": {"notes": ["With 2% less and more volume (steps of 0.02 in ln V), and the shape and atoms relaxed, in the same magnetic order, the pressure changes by +0.38 and −0.32 GPa, which is a bulk modulus of 17.4 GPa. Each 1% of volume changes a by 0.48% and c by 0.04%.", "The r²SCAN+U+rVV10 gap changes by +6 meV when squeezed and by −5 meV when stretched, so dE/d ln V is −0.29 eV and dE/dP is 16.6 meV per GPa.", "The least direct gap changes by −1 meV when squeezed and by +1 meV when stretched, so its dE/d ln V is 0.07 eV and its dE/dP is −4.0 meV per GPa.", "The integral of the spin density's size, which is 0.32 μB per atom, changes by −0.99% when squeezed and by +0.90% when stretched, so d ln m/d ln V is 0.47.", "A slope of under 1 eV in the volume is within the method's error, so even its sign is unsure.", "The remaining notes are on the crystal's structure and ground state.", "Learned potentials relaxed some other structures of this formula and put them higher, and DFT didn't calculate them, so one may still be lower.", "A U works against bonds between atoms of Mo or W, and favours moments in their place. In this crystal, atoms of Mo or W have moments, and their polyhedra share edges or faces. Not all such neighbours really bond. But if these do, their moments, their couplings and the gap may be false, and a form with shorter bonds may be more stable. An oxide may also seem much more stable than it is: of 36 with such moments, the U lowered the energy above the hull in 28, and by over 100 meV per atom in 11.", "The gap in r²SCAN+U+rVV10 may be too narrow, but a U on Mo or W can also open a gap in a crystal that is really a metal."]}, "run_times": {"this_property": ["r²SCAN+U+rVV10 relaxation in a fixed cell, 5 runs (20 atoms, 90 k-points, spin-polarised): from 32 s (1 step) to 90 s (5 steps) on 16 vCPUs (AMD EPYC), summing to 5.2 min.", "r²SCAN+U+rVV10 single point with band energies, 3 runs (20 atoms, 90 k-points, spin-polarised): from 31 s (bands at 16 k-points) to 33 s (bands at 17 k-points) on 16 vCPUs (AMD EPYC), summing to 97 s.", "Together these used 1.8 vCPU-hours."]}}